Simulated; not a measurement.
{"what": "Decomposition of SiI3OCH3 in the gas", "formula": "SiCH3OI3", "about": "The first step by which one uncharged molecule falls into two, in the gas, which competes with atomic layer deposition. Routes of several steps, chains of radicals, reactions between molecules and those on surfaces weren't searched, and any of them can be far faster. The molecule is a precursor, a co-reactant or a possible by-product of a cycle that deposits a conductor, and may never have been made. Formulas show which atoms are joined, and no multiple bonds.", "method": {"program": "The DFT code, in Gaussian basis sets, with all electrons and scalar relativity (X2C), but for the values that are marked as in plane waves.", "search": "The learned potential OrbMol-v2 searched each species' shapes, conformers and spins. It also ranked the breaking of every bond outside a ring, and the usual eliminations, in which an atom or group moves through a ring of up to six to another that then leaves. It sought the saddles of up to six with low products. DFT followed the loss of each ligand from a metal, and what the potential found likeliest of the rest. Retro-ene steps, those that break two bonds of a ring, and most within one alkyl group weren't searched.", "structures": "The lowest few forms of each low spin, and the saddles, were relaxed in PBE0-D3(BJ), which also gave the harmonic vibrations. That used x2c-TZVPPall on C and H, and the energies' basis on other atoms.", "energies": "Single points on those structures, each with a search for lower electronic states, in x2c-TZVPPall (quadruple zeta from K on) with added diffuse functions, and with no counterpoise correction. Open shells are unrestricted, and so is a singlet where that lowers it. Each species has the spin that is lowest in ωB97M-V, which is the main method, and a saddle has the molecule's. ωB97M(2) is a double hybrid, which can fail badly for a partly filled d shell.", "CCSD(T)": "On restricted Hartree–Fock orbitals, in x2c-TZVPPall, plus MP2's change on going to x2c-QZVPPall with added diffuse functions. Hf to Hg instead have cc-pwCVTZ-PP and cc-pwCVQZ-PP, with core potentials. The valence is correlated, with any shells just under it. It isn't extrapolated to a complete basis.", "plane_waves": "Four functionals that are used on metals' surfaces are shown for comparison, and enter no rate. They are PAW single points on the same structures and spins, with 10 Å or more between periodic images, and cutoffs centred on 510 or 570 eV. RPBE has no dispersion, and optB88-vdW is close kin to rev-vdW-DF2, so their agreement shows little.", "thermal_terms": "An ideal gas of rigid rotors with unscaled harmonic vibrations, in one conformer. The entropy of modes under about 100 cm⁻¹ is damped by Grimme's formula. All the methods share these terms, and the spin–orbit shift.", "charges_and_bond_orders": "Intrinsic charges come from the DFT code's own form of intrinsic atomic orbitals, and bond orders are Wiberg–Mayer indices in similar orbitals.", "rates": "A channel with a saddle has transition-state theory's rate, with no tunnelling. One without is a rough ceiling, as no path was calculated: the equilibrium constant, times the rate at which its products would rejoin at every collision of hard spheres 5 Å across. That ceiling and kT/h cap every channel. A barrier to rejoining, a change of spin or the need to line up can make the real rate lower by powers of ten. Each is then slowed to 100 Pa of N2 by Lindemann and Hinshelwood's formula, with strong collisions and harmonic states. They're forward rates alone, and an error of 10 kJ/mol changes one 8-fold at 300 °C. The shared entropies' error can be tenfold too, and isn't in the spread."}, "check_against_measurements": "On 36 measured main-group bond enthalpies (nearly all to H, halogens or alkyls, and none of them to Ga or In), ωB97M-V is off by a mean of 10 kJ/mol (3.1%), and passes the marks that were set beforehand. A check on 9 measured activation energies (of β-hydride elimination from alkyls of B, Al and Ga, and of the decay of SiH4, Si2H6 and GeH4) missed its marks, as only 5 gave a saddle in PBE0. With ωB97M-V added for such saddles, 9 of the same cases give one, and ωB97M-V is off by a mean of 10 kJ/mol (6.3%), and most on Si2H6, whose saddle lies under its products. Its changes between like molecules are 83% off, and too few are clear for a verdict. Against 5 measured rates of silanes' and aluminium alkyls' eliminations at high pressure, the rates were off by a mean factor of 18.1 in ωB97M-V, 19.8 in PBE0-D3(BJ) and 86.0 in r²SCAN-D4. As free-energy barriers, in ωB97M-V, 8 differences between them of over 0.2 eV (0.68 on average) were 29% off, and 100% had the right sign. So ωB97M-V missed our pass mark (tenfold, with differences under 50% off and 85% right in sign). No transition metal's rate was checked, nor the slowing at low pressure.", "searched": {"starts_of_the_molecule": 16, "channels_ranked_by_the_learned_potential": 7, "saddles_sought": 2, "saddles_that_it_found": 2}, "doubts": ["Some of these results are doubtful; see the notes after them."], "channels": [{"reaction": "SiI3OCH3 → SiI2OCH3 + I", "how": "a covalent bond breaks", "products_less_the_molecule": {"enthalpy_at_298_K_kJ_per_mol": {"ωB97M-V": 285.7, "PBE0-D3(BJ)": 284.0, "r²SCAN-D4": 275.1, "ωB97M(2)": 297.2, "CCSD(T)": 293.2}, "agreement": "They agree on its sign, and span 22 kJ/mol, or 8% of ωB97M-V's.", "the_same_in_plane_waves": {"rev-vdW-DF2": 272.0, "r²SCAN+rVV10": 278.0, "optB88-vdW": 268.9, "RPBE": 242.4}, "spin–orbit_shift_within_those_kJ_per_mol (self-consistent two-component PBE0's)": -31.9, "PBE0-D3(BJ)_entropy_at_298_K_and_1_bar_J_per_mol_K": 143}, "ceiling_on_the_forward_rate_at_300_°C": {"log10_per_s_in_100_Pa_of_N2": {"ωB97M-V": -8.9, "PBE0-D3(BJ)": -8.7, "r²SCAN-D4": -7.9, "ωB97M(2)": -9.9, "CCSD(T)": -9.5}, "in_ωB97M-V": {"at_high_pressure": {"log10_per_s": -8.9, "Arrhenius_energy_kJ_per_mol": 285, "log10_of_the_prefactor_per_s": 17.1}, "log10_of_the_share_of_10_Pa_of_this_reactant_that_this_step_alone_would_split_at_equilibrium": -7.2}}}, {"reaction": "SiI3OCH3 → SiIOCH3 + I2", "how": "I and I join and leave the same Si", "products_less_the_molecule": {"enthalpy_at_298_K_kJ_per_mol": {"ωB97M-V": 266.8, "PBE0-D3(BJ)": 284.0, "r²SCAN-D4": 286.7, "ωB97M(2)": 276.8, "CCSD(T)": 279.0}, "agreement": "They agree on its sign, and span 20 kJ/mol, or 7% of ωB97M-V's.", "the_same_in_plane_waves": {"rev-vdW-DF2": 243.4, "r²SCAN+rVV10": 288.9, "optB88-vdW": 241.5, "RPBE": 221.5}, "spin–orbit_shift_within_those_kJ_per_mol (self-consistent two-component PBE0's)": -3.0, "PBE0-D3(BJ)_entropy_at_298_K_and_1_bar_J_per_mol_K": 162}, "saddle": {"notes": "It's the lowest of 16 tries with the learned potential, refined in PBE0-D3(BJ). It was followed downhill to both sides in PBE0-D3(BJ).", "over_the_molecule": {"enthalpy_at_298_K_kJ_per_mol": {"ωB97M-V": 309.2, "PBE0-D3(BJ)": 282.9, "r²SCAN-D4": 265.1, "ωB97M(2)": 312.0, "CCSD(T)": 305.8}, "agreement": "They agree on its sign, and span 47 kJ/mol, or 15% of ωB97M-V's.", "the_same_in_plane_waves": {"rev-vdW-DF2": 244.4, "r²SCAN+rVV10": 265.0, "optB88-vdW": 241.2, "RPBE": 242.8}, "spin–orbit_shift_within_those_kJ_per_mol (self-consistent two-component PBE0's)": -11.0, "PBE0-D3(BJ)_entropy_at_298_K_and_1_bar_J_per_mol_K": 15}, "in_PBE0-D3(BJ)": {"imaginary_wavenumber_cm⁻¹": 343, "breaking": [{"bond": "Si–I", "length_Å": 3.663, "PBE0_order": 0.27}, {"bond": "Si–I", "length_Å": 2.394, "PBE0_order": 1.07}], "forming": [{"bond": "I–I", "length_Å": 3.531, "PBE0_order": 0.2}], "atoms_Å": "C 0.000 0.000 0.000; H 0.396 0.311 -0.966; H 0.409 -0.964 0.296; H 0.249 0.756 0.745; O -1.409 -0.157 -0.120; Si -2.632 0.839 0.129; I -2.150 3.001 1.040; I -0.787 2.963 -2.217; I -4.440 0.596 -1.434"}}, "forward_rate_at_300_°C": {"log10_per_s_in_100_Pa_of_N2": {"ωB97M-V": -14.6, "PBE0-D3(BJ)": -12.2, "r²SCAN-D4": -10.5, "ωB97M(2)": -14.8, "CCSD(T)": -14.3}, "in_ωB97M-V": {"at_high_pressure": {"log10_per_s": -14.6, "Arrhenius_energy_kJ_per_mol": 309, "log10_of_the_prefactor_per_s": 13.6}, "log10_of_the_share_of_10_Pa_of_this_reactant_that_this_step_alone_would_split_at_equilibrium": -5.8}}}, {"reaction": "SiI3OCH3 → SiHI3 + HCHO", "how": "H moves from C to Si through a ring of 4 atoms, and the bond between that Si and O breaks", "products_less_the_molecule": {"enthalpy_at_298_K_kJ_per_mol": {"ωB97M-V": 194.3, "PBE0-D3(BJ)": 196.9, "r²SCAN-D4": 197.8, "ωB97M(2)": 192.9, "CCSD(T)": 192.2}, "agreement": "They agree on its sign, and span 6 kJ/mol, or 3% of ωB97M-V's.", "the_same_in_plane_waves": {"rev-vdW-DF2": 182.0, "r²SCAN+rVV10": 202.6, "optB88-vdW": 182.1, "RPBE": 146.4}, "spin–orbit_shift_within_those_kJ_per_mol (self-consistent two-component PBE0's)": 0.1, "PBE0-D3(BJ)_entropy_at_298_K_and_1_bar_J_per_mol_K": 151}, "saddle": {"notes": "It's the lowest of 16 tries with the learned potential, refined in PBE0-D3(BJ). It was followed downhill to both sides in PBE0-D3(BJ).", "over_the_molecule": {"enthalpy_at_298_K_kJ_per_mol": {"ωB97M-V": 323.4, "PBE0-D3(BJ)": 310.1, "r²SCAN-D4": 307.2, "ωB97M(2)": 327.1, "CCSD(T)": 327.8}, "agreement": "They agree on its sign, and span 21 kJ/mol, or 6% of ωB97M-V's.", "the_same_in_plane_waves": {"rev-vdW-DF2": 290.4, "r²SCAN+rVV10": 308.0, "optB88-vdW": 294.0, "RPBE": 286.4}, "spin–orbit_shift_within_those_kJ_per_mol (self-consistent two-component PBE0's)": -1.9, "PBE0-D3(BJ)_entropy_at_298_K_and_1_bar_J_per_mol_K": -9}, "in_PBE0-D3(BJ)": {"imaginary_wavenumber_cm⁻¹": 499, "breaking": [{"bond": "C–H", "length_Å": 1.576, "PBE0_order": 0.27}, {"bond": "Si–O", "length_Å": 2.109, "PBE0_order": 0.23}], "forming": [{"bond": "Si–H", "length_Å": 1.562, "PBE0_order": 0.54}], "atoms_Å": "C 0.000 0.000 0.000; H 0.143 0.989 -1.219; H 0.324 -0.858 -0.608; H 0.808 0.528 0.531; O -1.199 0.097 0.388; Si -1.218 1.712 -0.969; I -1.308 3.184 0.965; I -0.640 3.346 -2.791; I -3.173 0.620 -1.898"}}, "forward_rate_at_300_°C": {"log10_per_s_in_100_Pa_of_N2": {"ωB97M-V": -16.8, "PBE0-D3(BJ)": -15.6, "r²SCAN-D4": -15.3, "ωB97M(2)": -17.1, "CCSD(T)": -17.2}, "in_ωB97M-V": {"at_high_pressure": {"log10_per_s": -16.8, "Arrhenius_energy_kJ_per_mol": 329, "log10_of_the_prefactor_per_s": 13.2}, "log10_of_the_share_of_10_Pa_of_this_reactant_that_this_step_alone_would_split_at_equilibrium": -2.8}}}], "these_channels_together": {"conditions": "10 Pa of the vapour in 100 Pa of N2. In ωB97M-V at 300 °C the fastest is SiI3OCH3 → SiI2OCH3 + I, which has only a ceiling. It's for single molecules, with no oligomer counted.", "fastest_of_them_at_300_°C": "the same in every method", "log10_of_the_ceiling_on_the_forward_rate_per_s": {"100 °C": {"ωB97M-V": -22.8, "PBE0-D3(BJ)": -22.6, "r²SCAN-D4": -21.3, "ωB97M(2)": -24.4, "CCSD(T)": -23.8}, "200 °C": {"ωB97M-V": -14.3, "PBE0-D3(BJ)": -14.2, "r²SCAN-D4": -13.2, "ωB97M(2)": -15.6, "CCSD(T)": -15.2}, "300 °C": {"ωB97M-V": -8.9, "PBE0-D3(BJ)": -8.7, "r²SCAN-D4": -7.9, "ωB97M(2)": -9.9, "CCSD(T)": -9.5}, "400 °C": {"ωB97M-V": -5.0, "PBE0-D3(BJ)": -4.9, "r²SCAN-D4": -4.2, "ωB97M(2)": -5.9, "CCSD(T)": -5.6}}, "spread_across_methods_in_powers_of_ten": {"100 °C": 3.1, "200 °C": 2.4, "300 °C": 2.0, "400 °C": 1.7}, "°C_at_which_the_ceiling_on_the_forward_rate_reaches_0.01_per_s": {"ωB97M-V": 505, "PBE0-D3(BJ)": 500, "r²SCAN-D4": 480, "ωB97M(2)": 540, "CCSD(T)": 525}, "°C_at_which_SiI3OCH3 → SiI2OCH3 + I_alone_would_split_1%_of_10_Pa_of_its_reactant_at_equilibrium": {"ωB97M-V": 680, "PBE0-D3(BJ)": 675, "r²SCAN-D4": 645, "ωB97M(2)": 715, "CCSD(T)": 705}}, "species": [{"species": "SiI3OCH3", "spin_in_ωB97M-V": "singlet", "in_PBE0-D3(BJ)": {"bond_lengths_Å": {"C–H": [1.09], "C–O": [1.42], "Si–O": [1.62], "Si–I": [2.42, 2.44]}, "dipole_moment_D": 1.5, "highest_filled_level_eV": -7.56, "orbital_gap_eV": 5.6, "zero_point_energy_kJ_per_mol": 121.0, "entropy_at_298_K_J_per_mol_K": 437, "atoms_Å": "C 0.000 0.000 0.000; H 0.642 0.403 -0.787; H 0.207 -1.061 0.125; H 0.206 0.522 0.938; O -1.367 0.124 -0.354; Si -2.132 1.518 -0.653; I -2.030 2.968 1.304; I -1.072 2.667 -2.524; I -4.417 0.939 -1.176"}}, {"species": "SiI2OCH3", "spin_in_ωB97M-V": "doublet", "in_PBE0-D3(BJ)": {"bond_lengths_Å": {"C–H": [1.09], "C–O": [1.42], "Si–O": [1.62], "Si–I": [2.46]}, "atoms_Å": "C 0.000 0.000 0.000; H 0.637 0.119 -0.880; H -1.029 -0.179 -0.319; H 0.040 0.907 0.601; O 0.462 -1.071 0.805; Si 0.611 -2.636 0.421; I -1.588 -3.569 -0.176; I 2.183 -2.900 -1.457"}}, {"species": "I", "spin_in_ωB97M-V": "doublet"}, {"species": "SiIOCH3", "spin_in_ωB97M-V": "singlet", "in_PBE0-D3(BJ)": {"bond_lengths_Å": {"C–H": [1.09], "C–O": [1.41], "Si–O": [1.62], "Si–I": [2.54]}, "atoms_Å": "C 0.000 0.000 0.000; H 0.666 -0.339 -0.794; H -1.036 -0.056 -0.339; H 0.248 1.030 0.258; O 0.201 -0.813 1.138; Si -0.642 -1.812 2.093; I -2.974 -1.776 1.097"}}, {"species": "I2", "spin_in_ωB97M-V": "singlet", "in_PBE0-D3(BJ)": {"bond_lengths_Å": {"I–I": [2.65]}, "atoms_Å": "I 0.000 0.000 0.000; I 1.816 1.906 -0.337"}}, {"species": "HCHO", "spin_in_ωB97M-V": "singlet", "in_PBE0-D3(BJ)": {"bond_lengths_Å": {"C–H": [1.11], "C–O": [1.2]}, "atoms_Å": "C 0.000 0.000 0.000; H -0.018 0.589 0.937; H -0.346 -1.049 0.077; O 0.372 0.470 -1.035"}}, {"species": "SiHI3", "spin_in_ωB97M-V": "singlet", "in_PBE0-D3(BJ)": {"bond_lengths_Å": {"Si–I": [2.43], "Si–H": [1.48]}, "atoms_Å": "I 0.000 0.000 0.000; Si 0.171 -0.754 -2.301; H -1.194 -0.923 -2.834; I 1.308 -2.896 -2.416; I 1.318 0.900 -3.658"}}], "relaxed_again_in_plane_waves": {"method": "From the same search, relaxed in rev-vdW-DF2 with the spin held, and with vibrations by finite differences. Its entropy is harmonic, at 1 bar, with softer modes raised to 50 cm⁻¹.", "species": [{"species": "SiI3OCH3", "in_rev-vdW-DF2": {"spin": "singlet", "entropy_at_298_K_J_per_mol_K": 454, "wavenumbers_cm⁻¹_(imaginary_as_negative)": "60 66 76 99 103 110 207 207 272 399 439 757 1063 1138 1157 1427 1446 1447 2932 2999 3040"}}]}, "notes_on_the_results": {"doubts": ["The DFT code warned of the saddle of SiI3OCH3 → SiIOCH3 + I2 in ωB97M-V (changed spin), so that method's value is less sure.", "The DFT code warned of the saddle of SiI3OCH3 → SiIOCH3 + I2 in ωB97M(2) (changed spin), so that method's value is less sure.", "The DFT code warned of the saddle of SiI3OCH3 → SiIOCH3 + I2 in r²SCAN-D4 (changed spin), so that method's value is less sure."]}, "run_times": ["search over shapes, conformers and spins, with the learned potential OrbMol-v2, 6 runs (2 to 9 atoms): 8 to 43 s each on 4 vCPUs (AMD EPYC, Intel Xeon).", "rev-vdW-DF2 relaxations and vibrations in plane waves, in the DFT code (9 atoms): 699 s on 8 vCPUs (AMD EPYC).", "single points in four functionals in plane waves, in the DFT code, 10 runs (1 to 9 atoms): 43 to 847 s each on 8 vCPUs (AMD EPYC).", "PBE0-D3(BJ) relaxations and vibrations, in the DFT code (9 atoms): 270 s on 8 vCPUs (AMD EPYC).", "single points in four functionals, with PBE0's charges and bond orders, in the DFT code, 3 runs (9 atoms): 99 to 390 s each on 8 vCPUs (AMD EPYC).", "survey of the ways to fall apart, with the learned potential OrbMol-v2 (9 atoms): 33 s on 4 vCPUs (AMD EPYC).", "PBE0 single points without and with spin–orbit coupling, in the DFT code, 9 runs (1 to 9 atoms): 5 to 242 s each on 4 vCPUs (AMD EPYC).", "CCSD(T) in a triple-zeta basis, and MP2 in a quadruple-zeta one, in the DFT code, 5 runs (5 to 9 atoms): 27 to 243 s each on 16 vCPUs (AMD EPYC).", "PBE0-D3(BJ) relaxations and vibrations, in the DFT code, 6 runs (1 to 8 atoms): 8 to 1,132 s each on 4 vCPUs (AMD EPYC).", "single points in four functionals, with PBE0's charges and bond orders, in the DFT code, 6 runs (1 to 8 atoms): 8 to 120 s each on 4 vCPUs (AMD EPYC).", "CCSD(T) in a triple-zeta basis, and MP2 in a quadruple-zeta one, in the DFT code, 2 runs (1 to 4 atoms): 4 to 5 s each on 4 vCPUs (AMD EPYC).", "search for a saddle point, with the learned potential OrbMol-v2, 2 runs (9 atoms): 90 to 112 s each on 4 vCPUs (AMD EPYC).", "CCSD(T) in a triple-zeta basis, and MP2 in a quadruple-zeta one, in the DFT code, 2 runs (2 to 7 atoms): 7 to 30 s each on 8 vCPUs (AMD EPYC).", "PBE0-D3(BJ) saddle search and vibrations, in the DFT code, 2 runs (9 atoms): 990 to 2,369 s each on 8 vCPUs (AMD EPYC)."]}